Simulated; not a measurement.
{"formula": "K3Y3USe8", "space_group": "R-3m", "property": "electric field gradients and quadrupole couplings", "method": {"name": "r²SCAN+rVV10", "program": "dft", "known_error": "In our tests on 74 crystals, none a known magnet or with a U, 83 quadrupole couplings lay typically 10% from the measured ones, but small ones can be far off, and in four salts with nearly degenerate d orbitals Fe's Mössbauer splittings were mostly 1.6 to 3 times too large."}, "notes": ["The gradients are for atoms at rest. Vzz is the tensor's principal value of largest size. A coupling is the size of eQVzz/h, for the isotope's tabulated quadrupole moment Q (Stone, IAEA, INDC(NDS)-0833, 2021). A site's number counts its element's sites in the structure's order.", "Spin–orbit coupling is left out, which can move the gradients at and beside U. In our tests it moved some heavy elements' by next to nothing, and Bi's in Bi₂Se₃ by over half.", "The remaining notes are on the crystal's structure and ground state.", "A partly filled 5f shell has several states in r²SCAN, and a calculation can end in one that is up to 0.1 eV per atom above the lowest, with another gap and another ranking of the magnetic orders.", "The ground state's moments on uranium are the spins alone, without the orbital moments that spin–orbit coupling brings. The real moments on uranium, and their order, may be quite different, or they may vanish.", "r²SCAN puts the filled 5f levels of uranium too high and the empty ones too low, so the real gap may be much wider than r²SCAN's.", "With spin–orbit coupling a gap in r²SCAN+rVV10 is usually too narrow, so it needn't be nearer the real one than the gap without.", "r²SCAN+rVV10 can choose the wrong magnetic order, or give one to a crystal that really has none."], "caution": "The crystal's structure or ground state is in some doubt; see the notes after the results.", "values": {"sites": {"K": {"Vzz_1e21_V_per_m2": -1.36, "asymmetry": 0.3, "Vzz_axis": "along c", "isotope": "39K", "quadrupole_coupling_size_MHz": 1.98, "highest_NQR_line_MHz": 1.0}, "Y": {"Vzz_1e21_V_per_m2": 1.35, "asymmetry": 0.19}, "U": {"Vzz_1e21_V_per_m2": null}, "Se1": {"Vzz_1e21_V_per_m2": 0.43, "asymmetry": 0.52}, "Se2": {"Vzz_1e21_V_per_m2": -1.67, "asymmetry": 0.24}}}, "structure": {"cell": {"a": 8.32, "c": 22.881}, "sites": [["K", "9d", 0.5, 0, 0.5], ["Y", "9e", 0.5, 0, 0], ["U", "3a", 0, 0, 0], ["Se", "6c", 0, 0, 0.2643], ["Se", "18h", 0.166, 0.834, 0.0682]], "relaxed_in": "r²SCAN+rVV10", "starting_structure": "a calculated one from the Alexandria database"}, "ground_state": {"method": "r²SCAN+rVV10", "program": "dft", "energy_above_hull_meV_per_atom": 9, "magnetic_order": "antiferromagnetic"}, "notes_on_the_results": {"notes": ["In 10²¹ V/m², Vzz comes out as +7.91 (asymmetry 0.32) at U. That isn't given as a value, since the f shell may be partly filled, and this calculation can't be relied on for which of its orbitals are filled.", "The gradients are those of the magnetic state, whose order, uneven filling of the orbitals or slight distortion can give a site a gradient or an asymmetry that the structure's symmetry forbids. Where it makes a site's atoms differ, the largest is given. Vzz runs from +1.20 to +1.35 at Y and from −1.67 to −1.41 at Se2. An NQR line leaves out the hyperfine field of that order, which would split it.", "The remaining notes are on the crystal's structure and ground state.", "A distortion to a lower symmetry strains the crystal by up to 0.2%, which is averaged out in the structure that is given.", "The ground state's band edges weren't searched for again with spin–orbit coupling, so its gap with that may be too wide."]}, "run_times": {"this_property": ["r²SCAN+rVV10 single point with electric field gradients, with its SCF unconverged (30 atoms, 48 k-points, spin-polarised): 11 min on 16 vCPUs (Intel Xeon).", "r²SCAN+rVV10 single point with electric field gradients (30 atoms, 48 k-points, spin-polarised): 12 min on 32 vCPUs (Intel Xeon).", "Together these used 9.5 vCPU-hours."]}}